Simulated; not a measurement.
{"formula": "Cu3Au", "space_group": "Pm-3m", "property": "the elastic constants, and the bulk, shear and Young's moduli", "method": {"name": "small strains, starting from the crystal as relaxed in rVV10", "program": "VASP 6.6.1", "run_in": "rVV10", "as_run": ["VASP strained the relaxed crystal, in rVV10."], "in_general": "The cell is strained slightly along each independent direction, its atoms are relaxed, and the elastic constants are read from the stresses, in the ground state's own method and magnetic order. The moduli are Hill's means for a dense polycrystal at 0 K. They say how a perfect crystal gives at first, and nothing of when it yields or breaks. Our DFT code, VASP or ABINIT gives the forces and stresses, and our own scripts fit the constants to them. Outside our DFT code they also relax the atoms, and they correct VASP's stress for its cutoff.", "caveats": ["It also exists as a random alloy. This is the ordered form, which has the same cubic axes."]}, "notes": ["VASP strained the relaxed crystal, in rVV10."], "values": {"bulk_modulus_in_GPa": 137, "shear_modulus_in_GPa": 42, "Young's_modulus_in_GPa": 115}, "structure": {"cell": {"a": 3.809}, "sites": [["Cu", "3c", 0, 0.5, 0.5], ["Au", "1a", 0, 0, 0]], "relaxed_in": "rVV10", "starting_structure": "a measured one from the Crystallography Open Database"}, "notes_on_the_results": {"notes": ["Elastic constants in GPa (atoms relaxed under strains of about 2%): C₁₁ = 169, C₁₂ = 121, C₄₄ = 61.8.", "A polycrystal, by Hill's mean: bulk modulus 137 GPa, shear modulus 42.3 GPa, Young's modulus 115 GPa, Poisson's ratio 0.36."]}, "run_times": {"this_calculation": ["The learned potential PET-OMat, finite-difference Hessian to precondition DFT's relaxation, 2 runs (4 atoms): 1 s each on 4 vCPUs (AMD EPYC).", "VASP, rVV10 relaxation in a fixed cell for the elastic constants, 2 runs (4 atoms, 19×19×19 k-mesh, 1 step): 3.4 to 5.3 min each on 16 vCPUs (AMD EPYC).", "Together these used 2.3 vCPU-hours."]}}